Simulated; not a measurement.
{"formula": "K2ZnCl4", "space_group": "Pnma", "property": "large polarons", "method": {"name": "r²SCAN+rVV10, by Fröhlich's model and Feynman's solution of it, from the band masses, the Born charges and the vibrations at Γ, with the response to a field in r²SCAN", "program": "dft", "known_error": "In our tests on six simple semiconductors and halides, the electrons' coupling lay within 20% of the value that follows from measurements in five (listed by Devreese, arXiv:cond-mat/0004497) and was half of it in CuCl (whose measured phonon we took from memory), and holes, edges of d or f bands and compounds of Pb, Bi or Po weren't tested."}, "notes": ["The remaining notes are on the crystal's structure and ground state.", "A real form can lie above another if it is made at high pressure or temperature. DFT can also misrank two forms, as r²SCAN puts rutile above anatase, and hcp Co above bcc.", "The gap of a halide in r²SCAN+rVV10 is typically 25 to 35% too narrow, by our tests."], "caution": "Some of these results are doubtful; see the notes after them.", "values": {"electron_frohlich_coupling": null, "electron_polaron_binding_meV": null, "electron_polaron_mass_m_e": null, "hole_frohlich_coupling": null, "hole_polaron_binding_meV": null, "hole_polaron_mass_m_e": null, "mean_longitudinal_polar_phonon_meV": null}, "structure": {"cell": {"a": 8.831, "b": 7.013, "c": 12.403}, "sites": [["K", "4c", 0.0192, 0.25, 0.1785], ["K", "4c", 0.3845, 0.25, 0.9303], ["Zn", "4c", 0.2838, 0.25, 0.5747], ["Cl", "4c", 0.0362, 0.25, 0.9204], ["Cl", "4c", 0.1861, 0.25, 0.4052], ["Cl", "8d", 0.1775, 0.5062, 0.6538]], "relaxed_in": "r²SCAN+rVV10", "starting_structure": "a calculated one from the Materials Project"}, "ground_state": {"method": "r²SCAN+rVV10", "program": "dft", "energy_above_hull_meV_per_atom": 8, "magnetic_order": "none"}, "notes_on_the_results": {"notes": ["A vibration at Γ is imaginary, at 35i cm⁻¹, so the crystal would distort. That vibration's kinetic energy is 79% Cl and 19% K. The model can't be solved with that vibration. ε∞, which doesn't depend on the vibrations, is 2.53.", "The remaining notes are on the crystal's structure and ground state.", "The crystal lies 8 meV per atom above another structure of this formula, in space group Pna2_1."]}, "run_times": {"this_property": ["r²SCAN+rVV10 finite-difference Γ-point phonons with their ground state (28 atoms, 18 k-points): 4.9 min on 16 vCPUs (Intel Xeon).", "r²SCAN DFPT permittivity and Born charges with their ground state (28 atoms, 18 k-points, further k-points of its own for the field's response): 34 s on 16 vCPUs (AMD EPYC).", "r²SCAN+rVV10 single point with band energies (28 atoms, 18 k-points, bands at 56 k-points): 29 s on 16 vCPUs (Intel Xeon).", "Together these used 95 vCPU-minutes."]}}